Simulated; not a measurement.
{"defect": "H in place of O", "place": "2.0 Å from the electrode's outer plane at interface 1", "stack": "monoclinic HfO₂(010) between TiN(001) electrodes with 7.5 more O per nm²", "series": ["H in place of O, in a stack of monoclinic HfO₂(010) between TiN(001) electrodes with 7.5 more O per nm², by its depth", "Impurities in place of O at interface 1, in a stack of monoclinic HfO₂(010) between TiN(001) electrodes with 7.5 more O per nm², by the element", "H in place of O at the interface, for monoclinic HfO₂ between electrodes, by the electrode"], "model": "The clean cell has 304 atoms and an area of 107 Å², with sides of 10.6 and 10.7 Å. It repeats the electrode and the oxide with no vacuum, so it's a shorted capacitor with two interfaces, whose outer planes of metal are 21.9 Å apart. The electrode is 5 atomic planes of rock-salt TiN(001). It's strained by +2.5% and −3.0% in the plane, to fit the oxide, which has r²SCAN's lattice. The oxide has 8 O atoms beyond its formula for each interface. From interface 1 to 2, its planes of 8 cations have 16, 16, 16, 16, 16, 16, 16 and 16 O atoms before, between and after them. The learned potential PET-MAD annealed its faces from 2200 K, with springs that kept the electrode whole and the layers from mixing. r²SCAN took the lowest of 3 such stacks, tried 14 local disturbances on it (none of the last round lowered it by over 0.06 eV), and relaxed its atoms and period. It is one model, and a real interface has many structures.", "method": "Plane-wave PAW DFT, with waves that fade out about a cutoff of 510 eV and end at 561, a shifted 2×2×1 k-mesh and 0.2 eV of Gaussian smearing, extrapolated to none. The meta-GGA r²SCAN relaxed all the atoms. The screened hybrid HSE06, the meta-GGA LAK and the GGA PBEsol are single points on its structures. Each functional's last run had a search for lower electronic states, and a free spin unless a note says otherwise. A hybrid gives the oxide the widest gap of these, and is the least suited to the metal. The learned potential PET-MAD relaxed 38 starts at this site. r²SCAN relaxed 3 of the resulting forms. Before r²SCAN's lowest form was chosen, another learned potential relaxed 64 distortions of the best so far, and r²SCAN relaxed 3 of the new forms that it gave. The lattice is the clean stack's. Every formation energy includes r²SCAN's step to a 4×4×1 mesh, which is −0.14 eV. The oxide's band edges are its bulk's in the same functional, lined up by the potential at its inner atoms. The cell is neutral, so any charge on the defect comes from the electrodes, whose Fermi level sets it. Every value is for this cell's 9.4 × 10¹³ defects per cm², with no correction to a lone defect. Inside the oxide that density favours smaller charges, lowers a positive defect's levels and raises a negative one's. No value has vibrations or temperature.", "known_errors": "Against 10 measured barriers for electrons, in stacks with stoichiometric interfaces, HSE06 was 1.34 eV off on average (42% of their size), mostly too low. That failed our check, as it did no better between like cases than predicting no change. Against 8 measured barriers for electrons, in stacks with oxidised interfaces, HSE06 was 0.80 eV off on average (25% of their size), mostly too low. That failed our check, as it did no better between like cases than predicting no change. A defect's shift of the barrier had the measured sign in 9 of 9 cases in HSE06, as a median over sites, though 7 of those medians were under 0.1 eV. No formation energy or size of a shift was checked. Where this model's barriers differ from a real gate's, a defect inside the oxide can take another charge there, and its energy differs by about its charge times that. In r²SCAN, doubling the cell's area (at one k-point) lowered the formation energies of charged defects inside the oxide by 0.07 to 0.21 eV in HfO₂ (four cases, averaging 3.5% of their mean size) and by 0.4 to 0.5 eV in SiO₂ (three, 23%). It moved two in amorphous Al₂O₃ by −0.1 and +0.7 eV, the second of which had rebuilt the small cell's glass, and two at an interface by up to 0.06 eV. A harder search, from other random starts, agreed within 0.02 eV in 22 of 23 sampled cases, and lowered one O vacancy in a glass by 1.4 eV (23%). Both used only PET-MAD. Further starts from another learned potential lowered 5 of 50 cases by over 0.1 eV, by a median of 0.4 eV (19%) and up to 4.8, and the method says whether this case had those. No search annealed, so a lower form can still be missed, above all in a glass.", "notes": ["In r²SCAN O128 has left its own site and taken the O's, so the values include that move.", "In r²SCAN the bonding also changed over 5 Å from the defect (N73–Ti103, N99–Ti103 and N100–Ti103), which is particular to this model, and the bands' shifts include that dipole.", "The barrier's shift is this form's, and not the defect's in general. In r²SCAN another form is 0.08 eV higher, and at this cell's density shifts it by −0.21 eV instead of −0.07.", "The defect's forces on r²SCAN's structure reach 0.6 eV/Å in PBEsol, so a relaxation of its own would lower that energy."], "conventions": "A formation energy exchanges atoms with H₂ molecules and O₂ molecules. Edges and peaks count from the Fermi level, and the near atoms' places from the defect, with z rising through the oxide from interface 1 to 2. The barrier runs from the Fermi level to the oxide's conduction edge. The bands' shift fades towards a far electrode because the two are shorted. The barrier's shift follows that of the bands back to the nearer interface, and a positive one raises the electrode's effective work function. A peak is one in the density of Kohn–Sham states on the oxide's atoms near the defect, between −5 and +2.8 eV, and isn't a charge transition level. An orbital of both spins that lay wholly on those atoms would count as two states.", "the_site_in_the_clean_stack_in_r²SCAN": [{"atom": "O289", "bonds_angstrom": ["Ti 1.78", "Hf 1.96"], "bader_charge": -1.16}], "electron_barrier_of_the_clean_interface_eV": {"HSE06": 2.23, "LAK": 2.04, "r²SCAN": 1.93, "PBEsol": 1.67}, "agreement_of_the_functionals": {"formation_energy": "the same sign in all, with a spread of 0.97 eV, or 51% of its mean size", "shift_of_the_barrier": "the same sign in all, with a spread of 0.01 eV, or 15% of its mean size"}, "relaxed_structure": {"r²SCAN": {"bonds_angstrom": {"H305": {"O293": 1.01}}, "new_bonds_between_host_atoms_angstrom": {"N73–Ti103": 2.6, "N88–Ti118": 2.29, "N89–Ti119": 2.61, "N99–Ti103": 2.16, "N100–Ti103": 2.29, "Ti115–O128": 1.82, "O127–Hf131": 2.23, "O128–Hf132": 1.94, "Hf135–O293": 2.34}, "broken_bonds_angstrom": {"Ti103–O128": 4.21, "Ti114–O128": 3.12, "Ti118–O293": 3.36, "Ti118–O296": 3.46, "Ti119–O127": 3.07, "O126–Hf134": 2.87, "O128–Hf136": 3.28}, "largest_move_of_a_host_atom_angstrom": {"within 5 Å": 2.75, "beyond": 0.66}, "near_atoms_angstrom": {"H305": [0.0, 0.0, 0.0], "O293": [-0.67, 0.75, 0.12], "O128": [0.59, -1.26, -0.43], "O140": [1.08, -0.82, 2.11], "N116": [0.62, 0.7, -2.33], "Ti119": [-1.45, 1.1, -1.74], "Ti115": [0.32, -1.44, -2.22], "O296": [2.75, 0.26, -0.35], "Hf132": [0.76, -2.57, 0.99], "Hf135": [-2.63, 0.39, 1.35], "N117": [-1.68, -1.07, -2.3], "Hf136": [2.62, 0.37, 1.56], "O127": [-2.9, -1.04, -0.07], "O126": [0.94, 3.0, -0.21], "Hf130": [-0.73, 2.95, 0.86], "O152": [-1.58, -0.78, 2.65], "O124": [-2.44, 2.05, -0.13]}}}, "other_minima_without_the_electronic_search": {"r²SCAN": [{"eV_higher": 0.08, "bonded_to": "one O"}, {"eV_higher": 0.62, "bonded_to": "two Ti and one N"}]}, "electrons": {"HSE06": {"oxide_edges_nearest_the_defect_in_the_clean_stack_eV": {"valence": -3.45, "conduction": 2.23}, "those_edges_as_the_layer_of_defects_shifts_them_eV": {"valence": -3.51, "conduction": 2.18}, "peaks_that_it_adds_in_that_gap": "none found", "bader_electrons_gained_by_the_electrode": 1.63, "bader_charges": {"H305": 0.65, "O293": -1.33}, "their_changes_from_the_clean_stack": {"O293": -0.15}, "spin_on_the_near_atoms_muB": 0.0, "shift_of_the_oxide's_bands_eV_by_distance_from_that_interface": {"5 Å": -0.03, "8 Å": -0.05, "11 Å": -0.05, "15 Å": -0.05, "18 Å": -0.05}}, "LAK": {"oxide_edges_nearest_the_defect_in_the_clean_stack_eV": {"valence": -2.76, "conduction": 2.04}, "those_edges_as_the_layer_of_defects_shifts_them_eV": {"valence": -2.82, "conduction": 1.99}, "peaks_that_it_adds_in_that_gap": "none found", "bader_electrons_gained_by_the_electrode": 1.61, "bader_charges": {"H305": 0.65, "O293": -1.33}, "their_changes_from_the_clean_stack": {"O293": -0.15}, "spin_on_the_near_atoms_muB": 0.0, "shift_of_the_oxide's_bands_eV_by_distance_from_that_interface": {"5 Å": -0.04, "8 Å": -0.06, "11 Å": -0.06, "15 Å": -0.06, "18 Å": -0.05}}, "r²SCAN": {"oxide_edges_nearest_the_defect_in_the_clean_stack_eV": {"valence": -2.65, "conduction": 1.93}, "those_edges_as_the_layer_of_defects_shifts_them_eV": {"valence": -2.71, "conduction": 1.87}, "peaks_that_it_adds_in_that_gap": "none found", "bader_electrons_gained_by_the_electrode": 1.56, "bader_charges": {"H305": 0.64, "O293": -1.31}, "their_changes_from_the_clean_stack": {"O293": -0.16}, "spin_on_the_near_atoms_muB": 0.0, "shift_of_the_oxide's_bands_eV_by_distance_from_that_interface": {"5 Å": -0.04, "8 Å": -0.06, "11 Å": -0.06, "15 Å": -0.06, "18 Å": -0.05}}, "PBEsol": {"oxide_edges_nearest_the_defect_in_the_clean_stack_eV": {"valence": -2.3, "conduction": 1.67}, "those_edges_as_the_layer_of_defects_shifts_them_eV": {"valence": -2.36, "conduction": 1.62}, "peaks_that_it_adds_in_that_gap": "none found", "bader_electrons_gained_by_the_electrode": 1.51, "bader_charges": {"H305": 0.63, "O293": -1.26}, "their_changes_from_the_clean_stack": {"O293": -0.17}, "spin_on_the_near_atoms_muB": 0.0, "shift_of_the_oxide's_bands_eV_by_distance_from_that_interface": {"5 Å": -0.04, "8 Å": -0.06, "11 Å": -0.06, "15 Å": -0.05, "18 Å": -0.05}}}, "run_times": ["search of the defect's forms with the learned potential PET-MAD (304 atoms): 705 s on 16 vCPUs (AMD EPYC).", "relaxation with r²SCAN, 7 runs (304 atoms): 142 to 3,250 s each on 16 vCPUs (AMD EPYC, Intel Xeon).", "single point with r²SCAN, 3 runs (304 atoms): 328 to 1,497 s each on 32 vCPUs (AMD EPYC).", "relaxations with a learned potential, and not DFT (304 atoms): 19 s on one shared H100.", "single point with r²SCAN (304 atoms): 20 s on one H100.", "relaxation with r²SCAN (304 atoms): 36 s on one H100.", "single point with HSE06 (304 atoms): 545 s on one H200.", "single point with HSE06 (304 atoms): 566 s on one H100.", "single point with LAK (304 atoms): 719 s on 32 vCPUs (AMD EPYC).", "single point with LAK (304 atoms): 60 s on one H100.", "single point with PBEsol (304 atoms): 434 s on 32 vCPUs (AMD EPYC).", "single point with PBEsol (304 atoms): 40 s on one H100."]}